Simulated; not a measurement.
{"formula": "Ba5Ag2N2", "space_group": "C2/m", "property": "orbital make-up of the electronic states", "method": {"name": "r²SCAN+rVV10, with Löwdin's projections of the states", "program": "our DFT code", "known_error": "In our tests on 61 crystals, our DFT code and VASP agreed within 0.05 eV on a centre and 1 point on a share nine times in ten, but another choice of orbitals often changes a share by 10 to 60% of itself, and typically moves a centre by 0.1 eV, or by 0.3 for an early metal's d and 0.7 for a metal's p."}, "notes": ["Our DFT code projects the states on free atoms' orbitals, made orthogonal by Löwdin's method, and our own script averages over energy, so counts and shares are approximate.", "A shell's centre is the mean energy of the middle 80% of its filled states, over all its element's atoms, and its marks are the means around their 10% and 90% points. Its count includes its share of the bonds, so a formally empty shell has one too.", "What a shell has below the lowest energy that is counted, as in the 2s bands of N, O and F, is left out, so its count can be short.", "Energies are from the Fermi level, and states are counted down to −12 eV, or −17 for Ba 5p. A shell may have gaps between its marks, so its centre is a mean and needn't be a level. Weight in a distant band can pull a mark far out, and the centre too.", "Densities of states are of both spins, and are converged to about 5%, except beside narrow peaks and in dips. Those at the Fermi level are averaged over about 0.1 eV, so beside a steep edge they take in its tail.", "The empty d shell of Ba is projected on for the shares, and not for the counts.", "The d shell of Ba is wide enough to take in part of the neighbours' states, so its weight at the Fermi level can be too high.", "These states are calculated without spin–orbit coupling, which would split Ba 5p."], "caution": "Some of these results are doubtful; see the notes after them.", "values": {"filled_shells": {"Ba 5p": {"electrons_per_atom": 6.0, "centre_eV": -13.56, "lower_mark_eV": -14.5, "upper_mark_eV": -12.3}, "Ag 4d": {"electrons_per_atom": 9.9, "centre_eV": -4.95, "lower_mark_eV": -5.5, "upper_mark_eV": -4.5}, "N 2p": {"electrons_per_atom": 4.7, "centre_eV": -1.4, "lower_mark_eV": -2.0, "upper_mark_eV": -0.9}}, "states_at_the_fermi_level_per_eV_per_atom": 0.24, "mean_states_per_eV_per_atom_in_ranges_from_the_fermi_level": {"−1.5 to 0 eV": 0.68, "−0.3 to 0 eV": 0.37, "0 to 0.3 eV": 0.25, "0 to 1.5 eV": 0.73}, "shares_at_the_fermi_level_percent": {"Ba 5d": 48, "N 2p": 10, "Ag 4d": 1, "the rest": 41}, "states_at_the_fermi_level_per_eV_per_atom_of_its_element": {"Ba 5d": 0.21, "Ag 4d": 0.009, "N 2p": 0.11}}, "structure": {"cell": {"a": 16.941, "b": 4.797, "c": 7.732, "beta": 95.14}, "sites": [["Ba", "2a", 0, 0, 0], ["Ba", "4i", 0.1265, 0, 0.6025], ["Ba", "4i", 0.3212, 0, 0.9323], ["Ag", "4i", 0.4804, 0, 0.668], ["N", "4i", 0.159, 0, 0.9127]], "relaxed_in": "r²SCAN+rVV10", "starting_structure": "a calculated one from the Alexandria database"}, "ground_state": {"method": "r²SCAN+rVV10", "program": "our DFT code", "energy_above_hull_meV_per_atom": 84, "magnetic_order": "none"}, "notes_on_the_results": {"notes": ["Within 1.5 eV of the Fermi level the density of states, per eV and atom and averaged over about 0.1 eV, is highest (1.68) at −1.05 eV. It stays above half of that from −1.98 to −0.88 eV, which reaches beyond those 1.5 eV. Within 1.5 eV of the Fermi level it is lowest (0.16) at −0.65 eV.", "The rest of the states lies in shells that aren't named, such as most elements' outer s, or in no orbital, as between the atoms. At the Fermi level it is so large that the named shells are a poor description. Most metals' empty p shells aren't projected on, so their neighbours' counts and shares take in part of that weight."]}, "run_times": {"this_property": ["Our DFT code, r²SCAN+rVV10 single point with density of states, 2 runs (9 atoms, 320 k-points, 1,764-point k-mesh for the density of states): 69 to 78 s each on 16 vCPUs (AMD EPYC).", "Of these, the runs added for the analysis of the shells (methods run: r²SCAN+rVV10) used 18 vCPU-minutes.", "Of these, the runs added for the analysis of the Fermi level (methods run: r²SCAN+rVV10) used 21 vCPU-minutes.", "A calculation may also rest on runs that weren't added for it."]}}